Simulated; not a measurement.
{"formula": "Fe2NiPt3", "space_group": "P4/mmm", "property": "magnetic ground state among collinear orders", "method": {"name": "r²SCAN", "program": "dft", "known_error": "On metals of V to Ni other than oxides and halides in our tests, it told rightly whether a magnet has a net moment or is an antiferromagnet in 82 of 96, made strong magnets' net moments 14% too large on average, and gave moments to 13 of 22 that have no magnetic order. Its competing phases and elements may have used any of our builds. Put on one zero, their energies agreed within 0.13 meV per atom in nine of ten, but about one magnetic run in fifty ended in another state."}, "notes": ["The moments are spins alone, and a site's is that within a sphere whose radius is about 0.4 of its atom's shortest bond.", "A label such as Pt1 counts that element's sites, in the structure's order.", "The values with spin–orbit coupling rest on a further run, with no atom moved and the spins started along c. All the others leave it out.", "Moments that are too large can reverse the polarisation's sign, as they do in iron.", "r²SCAN puts the magnetic metals Cr, Fe and Co too low in energy beside many of their compounds, so one that has been made can seem unstable, most of all where that element is among its competing phases.", "In our tests r²SCAN made most magnetic metals' net moments too large, a few by over half. A weak moment can be several times too large, and even a large one may not be real."], "caution": "Some of these results are doubtful; see the notes after them.", "values": {"magnetic_order": "ferromagnetic", "kind_of_order_is_decided_in_this_method": true, "net_moment_μB_per_formula_unit": 8.35, "magnetisation_T": 1.19, "site_moments_μB": {"Fe": 3.28, "Ni": 0.96, "Pt1": 0.4, "Pt2": 0.38}, "spin_polarisation_at_fermi_level_percent": -68, "with_spin_orbit": {"sizes_of_spin_moments_μB": {"Fe": 3.28, "Ni": 0.94, "Pt": 0.38}, "net_spin_moment_μB_per_formula_unit": 8.29}, "without_it_on_the_same_k_points": {"sizes_of_spin_moments_μB": {"Fe": 3.28, "Ni": 0.95, "Pt": 0.38}, "net_spin_moment_μB_per_formula_unit": 8.33}, "list_of_orders": [{"order": "parallel spins", "energy_meV_per_magnetic_atom": 0}, {"order": "spins opposed in none of the Fe–Fe pairs at 2.72 Å, all at 3.74 Å and none at 7.34 Å", "energy_meV_per_magnetic_atom": 13.4}, {"order": "spins opposed in none of the Fe–Fe pairs at 2.72 Å, none at 3.74 Å and all at 7.34 Å", "energy_meV_per_magnetic_atom": 14.6}, {"order": "parallel spins on Fe with Ni opposed", "energy_meV_per_magnetic_atom": 15.0}, {"order": "spins opposed in all of the Fe–Fe pairs at 2.72 Å, all at 3.74 Å and none at 7.34 Å", "energy_meV_per_magnetic_atom": 54}]}, "structure": {"cell": {"a": 2.718, "c": 11.081}, "sites": [["Fe", "2g", 0, 0, 0.331], ["Ni", "1a", 0, 0, 0], ["Pt", "1d", 0.5, 0.5, 0.5], ["Pt", "2h", 0.5, 0.5, 0.1631]], "relaxed_in": "r²SCAN", "starting_structure": "a calculated one from the Alexandria database"}, "ground_state": {"method": "r²SCAN", "program": "dft", "energy_above_hull_meV_per_atom": 51}, "notes_on_the_results": {"notes": ["By their coarse meshes of k-points, the list's energies can be several meV off.", "The polarisation is averaged over about 0.1 eV, and is negative since it favours the minority spin.", "Another structure of this formula, one from Alexandria in space group Cmmm, lies 43 meV per atom below the crystal.", "This is the lowest state found from 16 collinear starts. The list's distances and energies, per Fe or Ni atom, are from rougher runs with fewer k-points, on the structure relaxed from parallel spins. With the two compared states relaxed and with the full k-points, the best other state lies 10.6 meV per Fe or Ni atom higher. The list leaves out further states, from +36 up."]}}